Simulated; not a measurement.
{"formula": "Zr3Zn3C", "space_group": "Fd-3m", "property": "vacancy", "of": {"defect": "C vacancy", "charge": 0}, "method": {"name": "r²SCAN supercell, relaxed in a fixed cell", "program": "dft", "known_error": "In 25 pure metals the vacancy's energy was 0.3 eV from the measured one on average and up to 1.1 eV off; no alloy or metallic compound was checked, and of magnetic compounds only two oxides, whose O vacancies were 0.3 and 0.9 eV too high."}, "notes": ["It is in a supercell of 56 atoms that repeats every 8.6 Å.", "In the compound the chemical potential of C is at most its element's, and wherever it is lower, the vacancy costs less by as much."], "values": {"formation_energy_with_its_atom_put_in_its_element_eV": 2.47, "the_same_with_no_atom_moved_eV": 2.58, "element_as": "graphite (space group P6_3/mmc)", "change_of_net_moment_muB": 0.0}, "structure": {"origin_choice": 2, "cell": {"a": 12.182}, "sites": [["Zr", "48f", 0.4342, 0.125, 0.125], ["Zn", "16c", 0, 0, 0], ["Zn", "32e", 0.2047, 0.2047, 0.2047], ["C", "16d", 0.5, 0.5, 0.5]], "relaxed_in": "r²SCAN", "starting_structure": "a calculated one from the Materials Project"}, "ground_state": {"method": "r²SCAN", "program": "dft", "energy_above_hull_meV_per_atom": 0, "magnetic_order": "none"}, "notes_on_the_results": {"notes": ["Relaxing moves the nearest atoms: 6 Zr by 0.04 Å outwards.", "A learned potential (PET-OMat) gave DFT its first guess, and found no other low minimum by pushing the atoms around this vacancy."]}, "run_times": {"this_property": ["The learned potential PET-OMat, relaxations of a supercell with a vacancy (55 atoms, 1 defect position): 29 s on 16 vCPUs (Intel Xeon).", "r²SCAN relaxation in a fixed cell, 2 runs (25 k-points, 4 steps): 28 s (56 atoms) and 31 s (55 atoms) on 16 vCPUs (AMD EPYC).", "r²SCAN single point, 5 runs: from 17 s (55 atoms, 25 k-points) to 2.3 min (55 atoms, 25 k-points, spin-polarised) on 16 vCPUs (AMD EPYC), summing to 6.5 min.", "r²SCAN single point (28 atoms, 50 k-points): 18 s on 4 vCPUs (AMD EPYC).", "Together these used 2.2 vCPU-hours.", "Its runs, timed or not, include those on the perfect crystal, but not any shared ones behind its element's energy."]}}